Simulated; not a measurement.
{"formula": "Tl2IBr", "space_group": "P4/mmm", "property": "band gap", "method": {"name": "HSE06, without phonons or spin–orbit coupling, but for the values that name the coupling", "program": "dft", "known_error": "In our tests on ten halides of Tl or Pb, HSE06 without spin–orbit coupling missed the measured gap by 0.3 eV on average, either way."}, "notes": ["The change that spin–orbit coupling makes to the gap is from HSE06 made self-consistent with it.", "In our tests on five halides of Tl or Pb, HSE06's gap with the coupling was 0.4 to 1.0 eV narrower than the measured one."], "caution": "The crystal's structure or ground state is in some doubt; see the notes after the results.", "structure": {"cell": {"a": 4.806, "c": 6.802}, "sites": [["Tl", "1a", 0, 0, 0], ["Tl", "1d", 0.5, 0.5, 0.5], ["I", "1b", 0, 0, 0.5], ["Br", "1c", 0.5, 0.5, 0]], "relaxed_in": "r²SCAN+rVV10", "starting_structure": "a calculated one from the Open Quantum Materials Database"}, "values": {"band_gap_eV": 2.31, "gap_type": "direct", "valence_top_at": "R", "conduction_bottom_at": "R", "least_direct_gap_eV": 2.31, "band_gap_with_spin_orbit_eV": 1.97, "least_direct_gap_with_spin_orbit_eV": 1.97}, "ground_state": {"method": "r²SCAN+rVV10", "program": "dft", "energy_above_hull_meV_per_atom": 46, "band_gap_eV": 1.92, "band_gap_with_spin_orbit_eV": 1.61, "magnetic_order": "none"}, "notes_on_the_results": {"notes": ["The remaining notes are on the crystal's structure and ground state.", "Another structure of this formula, one from Alexandria in space group R-3m, lies 18 meV per atom below the crystal."]}, "run_times": {"this_property": ["HSE06 single point, 2 runs (4 atoms): 6 s (64 k-points) and 8 s (32 k-points) on 16 vCPUs (Intel Xeon).", "HSE06+SOC single point (4 atoms, 32 k-points): 29 s on 16 vCPUs (Intel Xeon).", "Together these used 11 vCPU-minutes."]}}